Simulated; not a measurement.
{"formula": "Sr2Mg7", "space_group": "R-3m", "property": "relaxed structure and formation energy", "method": {"name": "r²SCAN", "program": "dft", "known_error": "On alloys and other crystals with few anions or none in our tests, it missed measured formation enthalpies by 0.05 eV per atom and volumes by 1.5% on average. Its competing phases and elements may have used any of our builds. Put on one zero, their energies agreed within 0.13 meV per atom in nine of ten, but about one magnetic run in fifty ended in another state."}, "notes": ["A learned potential took the relaxation's first steps, and DFT finished it. No distortion of lower symmetry was looked for, except any that an order of spins or orbitals brings, so the crystal may be unstable against one.", "The hull is built from a list of measured and predicted phases of these elements, in the same method. Most of those were relaxed by a learned potential and then loosely by DFT, which in a few left the potential's cell as it was.", "The states at the Fermi level are averaged over about 0.1 eV.", "A label such as Sr1 counts that element's sites, in the structure's order.", "The formation energy is relative to fcc Sr (ferromagnetic in r²SCAN, unlike the real metal; the moments lower that metal by about 8 meV per Sr atom) and hcp Mg.", "Our list of phases has no other structure of this formula, so none was compared."], "structure": {"cell": {"a": 6.318, "c": 45.428}, "sites": [["Sr", "6c", 0, 0, 0.3491], ["Sr", "6c", 0, 0, 0.4461], ["Mg", "3a", 0, 0, 0], ["Mg", "6c", 0, 0, 0.1119], ["Mg", "6c", 0, 0, 0.2214], ["Mg", "9d", 0.5, 0, 0.5], ["Mg", "18h", 0.1662, 0.8338, 0.7237]], "relaxed_in": "r²SCAN", "before_relaxation": {"source": "a calculated one from the Alexandria database", "space_group": "R-3m", "cell": {"a": 6.345, "c": 45.306}, "sites": [["Sr", "6c", 0, 0, 0.3495], ["Sr", "6c", 0, 0, 0.4471], ["Mg", "3a", 0, 0, 0], ["Mg", "6c", 0, 0, 0.1118], ["Mg", "6c", 0, 0, 0.2213], ["Mg", "9d", 0.5, 0, 0.5], ["Mg", "18h", 0.1657, 0.8343, 0.7235]]}}, "values": {"formation_energy_eV_per_atom": -0.072, "energy_above_hull_meV_per_atom": 14, "cohesive_energy_eV_per_atom": 1.8, "band_gap_eV": 0.0, "states_at_fermi_level_per_eV_per_atom": 0.55, "unenhanced_sommerfeld_coefficient_mJ_per_K2_per_mol_of_atoms": 1.29, "density_g_per_cm3": 2.19, "volume_Å3_per_atom": 29.08, "magnetic_order": "none", "dimensions_of_bonding": 3, "is_polar": false, "nearest_neighbours_Å": {"Mg–Mg": 3.08, "Sr–Mg": 3.65}, "neighbours": {"Sr1": "12 Mg (6 at 3.67, 3 at 3.72 and 3 at 3.77 Å) and 4 Sr (3 at 3.92 and 1 at 4.41 Å)", "Sr2": "18 Mg (6 at 3.65, 6 at 4.00 and 6 at 4.05 Å) and 1 Sr at 4.41 Å", "Mg1": "6 Mg at 3.17 Å and 6 Sr at 3.72 Å [icosahedron]", "Mg2 and Mg3": "9 Mg (6 at 3.08 to 3.09 and 3 at 3.65 Å) and 3 Sr at 3.65 Å", "Mg4": "8 Mg (2 at 3.08, 2 at 3.09 and 4 at 3.16 Å) and 4 Sr at 4.00 Å [icosahedron]", "Mg5": "7 Mg (2 at 3.09, 2 at 3.15 and 3 at 3.17 Å) and 5 Sr (2 at 3.67, 1 at 3.77 and 2 at 4.05 Å) [icosahedron]"}, "lowest_mixture_of_other_formulas": [{"formula": "Sr6Mg23", "space_group": "Fm-3m", "share_of_atoms": 0.879, "formation_energy_eV_per_atom": -0.082, "structure_is_from": "the Materials Project"}, {"formula": "SrMg2", "space_group": "P6_3/mmc", "share_of_atoms": 0.121, "formation_energy_eV_per_atom": -0.111, "structure_is_from": "the Materials Project"}], "energy_above_that_mixture_meV_per_atom": 14}, "notes_on_the_results": {"notes": ["The relaxed crystal is itself among the listed phases, one from Alexandria.", "No moments survive from a start with parallel spins. The first, coarse run had moments, which died in the relaxation."]}, "run_times": {"relaxation_and_ground_state": ["The learned potential PET-MAD, first guess at the structure, which DFT may not use (18 atoms): 11 s on 4 vCPUs (AMD EPYC).", "r²SCAN single point, 2 runs (18 atoms): 13 s (100 k-points, light settings) and 24 s (25 k-points, spin-polarised) on 4 vCPUs (AMD EPYC).", "r²SCAN single point, 2 runs (18 atoms): 15 s (100 k-points, spin-polarised, light settings) and 16 s (242 k-points) on 16 vCPUs (AMD EPYC).", "r²SCAN relaxation, 3 runs (18 atoms, 4 steps): from 16 s (242 k-points) to 23 s (100 k-points, spin-polarised) on 16 vCPUs (AMD EPYC), summing to 61 s.", "r²SCAN single point with band energies (18 atoms, 100 k-points, bands at 60 k-points): 15 s on 16 vCPUs (AMD EPYC).", "Together these used 32 vCPU-minutes."]}}